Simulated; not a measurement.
{"property": "core-level binding energies and their shifts (XPS)", "surface": "β-Si₃N₄(0001) with 6.0 NH₂ and 6.0 NH per nm²", "species": "What this step leaves on the surface.", "step": "First ligand exchange, on β-Si₃N₄(0001) with 6.0 NH₂ and 6.0 NH per nm²: Sn(NMe₂)₄ binds at N–H and loses NMe₂ as HNMe₂", "equation": "N–H* + Sn(NMe₂)₄ → N–Sn(NMe₂)₃* + HNMe₂", "notation": "A star marks what is bound to the surface. NMe₂ is dimethylamido.", "molecules": ["Sn(NMe₂)₄, tetrakis(dimethylamido)tin (TDMASn)", "HNMe₂, dimethylamine"], "structure_from": "r²SCAN+rVV10 in our DFT code relaxed it, after a search with a learned potential. In that functional the step's energy is -0.69 eV, where a negative one is downhill. That doesn't show that the step occurs, and the product may have lower forms.", "series": ["Core levels after a step on several surfaces: Sn(NMe₂)₄ binds at X–H and loses NMe₂ as HNMe₂, changing the surface", "Core levels after a step on β-Si₃N₄(0001) with 6.0 NH₂ and 6.0 NH per nm²: M(NMe₂)₄ binds at N–H and loses NMe₂ as HNMe₂, changing the central atom M", "Core levels after a step on β-Si₃N₄(0001) with 6.0 NH₂ and 6.0 NH per nm²: SnL₄ binds at N–H and loses L as HL, changing the ligand L", "Core levels after a step on β-Si₃N₄(0001) with 6.0 NH₂ and 6.0 NH per nm²: a precursor of Sn binds at N–H and loses NMe₂ as HNMe₂, changing the rest of the precursor", "Core levels after a step on β-Si₃N₄(0001) with 6.0 NH₂ and 6.0 NH per nm²: Sn(NMe₂)₄ loses one NMe₂ after another, the first as it arrives from the gas, changing the number of ligands already lost"], "slab": "The slab was cut from the bulk crystal, with five atomic planes. Its lowest layers are held at the bulk's places, and their cut bonds are capped with H. Its top was annealed with the learned potential PET-MAD-S 1.6, and r²SCAN+rVV10 then chose among several forms. Here its cell has 45 Si, 72 N, 62 H, Sn and 6 C in all, on 1.50 nm², which makes 0.67 of the added species per nm². The crystal's own narrow channels run straight through the slab, to its held back.", "definition": "A binding energy is the energy that takes one electron out of that atom's core shell, with the other electrons relaxed and the nuclei held, as in the main line of an X-ray photoelectron spectrum (XPS). It counts from the clean face's vacuum level, with the substrate's own lines held where they are on the clean face, as spectra are aligned in practice. A measured spectrum counts from the sample's Fermi level, and so lies several eV lower, so it's the distances between the lines here, the substrate's included, that compare with one. A shift is this line less the other, so that a positive one is a higher binding energy. Its initial-state part is the change in the depth of the shell's Kohn–Sham level without a hole, and its final-state part is the rest, which is negative where the hole is better screened. Satellites, multiplets and vibrations are left out.", "method": "Plane-wave PAW DFT in VASP 6.6.1, in r²SCAN, HSE06 and PBEsol, all on that one structure, with a cutoff of 450 eV, real-space projectors, Gaussian smearing of 0.05 eV, the Γ point, and the Coulomb kernel cut off across the vacuum. The PAW files are Si_GW, N_GW, H, Sn_d and C. Each energy is the difference of two self-consistent total energies, with and without the hole (ΔSCF). The hole is spherical and has no spin, and the rest of the core is frozen. The runs have no spin. The electron leaves the slab. Our own classical correction turns the thin slab, with a hole in every cell, into a thick solid with one hole. It treats the hole as a charge in a layered dielectric (after Komsa and Pasquarello, Phys. Rev. Lett. 110, 095505, 2013), whose permittivity is the slab's own answer to a field in r²SCAN. With a hole the bands' fillings are held, with few or no empty bands, so VASP's warnings of too few bands and of their order are expected. The energy is minimised until a step gains under 3 meV, or for at most 16 steps (twice, if those still gain over 30), in PBEsol from the ground state's orbitals, and then in each other functional from the last one's. That aims at the state which grows out of the ground state, though where the hole pulls an empty level down, electrons can drift into it. Charges are Bader's, from critic2, and count the hole's own. They're only a rough guide to a shift, since a hole makes its atom's basin swell, and the border between two atoms of one element moves easily. So a species' gain of Bader electrons overstates what the hole draws from the slab, most of all where its atom is bonded to the surface. A bond here is a distance within about 0.4 Å of the sum of two covalent radii.", "scale": "The calculation gives only differences, so each functional is made to match one measured line of each element, which no shift depends on: Sn 3d5/2 at 484.9 eV from the Fermi level in white tin (as given by the X-Ray Data Booklet), with HSE06 made to match r²SCAN on SnMe4 gas instead; N 1s at 405.52 eV in NH3 gas (as given by Jana and Herbert, 2023); C 1s at 290.84 eV in CH4 gas (as given by Wang and Chong, 2025); Si 2p3/2 at 107.1 eV in SiH4 gas (our estimate from the 107.3 eV that Ozaki et al., 2016 give for Si 2p, which we take for the doublet's centre). ", "known_errors": "Our lab check was on OH, water and small molecules on oxides, half of them on TiO₂. r²SCAN missed 14 measured shifts between two lines of one element in one sample by 0.30 eV on average, or 11% of their mean size (HSE06 by 0.31 eV and PBEsol by 0.29 eV), and by 1.1 at most, and had the right sign in 14 of the 14 of 0.2 eV or more. It missed 4 distances between lines of unlike elements by 0.34 eV on average, or 0.16% (HSE06 by 0.26 eV and PBEsol by 0.53 eV), and by 0.5 at most. That met our own marks. It had no case like this one, with such a species on this sort of substrate, so these values' errors may be larger. The scale of Sn is set in a metallic crystal, and carries over to other materials less well. On such scales r²SCAN's binding energies of gases were off from measurements by -0.1 to +0.1 eV for Sn, -1.2 to -0.3 eV for Ti, -1.1 to -0.3 eV for Cr, +0.3 to +0.4 eV for Fe and +0.2 to +0.9 eV for Co (at most 0.3%), and no other element was tested. A distance between such a line and another element's has that error too, and shifts between like compounds should be surer. On the molecules by which we chose the PAW files, r²SCAN's shifts differed on average from those of all-electron PySCF, whose whole core relaxes, by 0.03 eV for Sn (1%; 5 molecules; 0.17 eV in the final-state part alone), 0.04 eV for N (1%; 8 molecules; 0.02 eV in the final-state part alone), 0.05 eV for C (1%; 10 molecules; 0.03 eV in the final-state part alone) and 0.18 eV for Si (7%; 6 molecules; 0.11 eV in the final-state part alone). In tests on a few insulators and semiconductors, a line moved by 0.03 eV on average and 0.16 at most with the holes twice as far apart, at the same coverage (21 holes, in PBEsol); by 0.03 eV on average and 0.10 at most with a thicker slab (9 holes, in PBEsol); by 0.01 eV on average and 0.08 at most with a finer k-mesh (15 holes, in PBEsol); by 0.03 eV on average and 0.13 at most with a cutoff of 600 eV and exact projectors (9 holes, in r²SCAN). Between our thin slabs of one compound, the distance of the substrate's own lines from each other varies by up to about 0.4 eV (0.7 in SrTiO₃). No shift of a surface species from a free molecule was checked against measurements, and such a one also has the error of the face's vacuum level. The lines are for this coverage, and include the field of the species in the other cells. In three PBEsol tests outside metals, a quarter of the coverage moved a line by 0.14 to 0.37 eV, or 14 to 27% of the species' change to the vacuum level. A line also depends on its structure: bonds 0.02 Å shorter moved one molecule's Hf 4f by 0.22 eV.", "substrate": {"about": "Its own lines are of a hole on one atom near the clean slab's middle, which is only 4 Å under its outermost atoms, moved by their initial-state shifts to the mean of that element's atoms there.", "binding_energy_eV": {"Si 2p3/2": {"r²SCAN": 104.67, "HSE06": 104.68, "PBEsol": 104.55}, "N 1s": {"r²SCAN": 400.42, "HSE06": 400.44, "PBEsol": 400.55}}, "standard_deviation_of_those_atoms'_levels_in_r²SCAN_eV": {"Si": 0.05, "N": 0.1}, "electronic_permittivity_in_the_slab's_middle_in_r²SCAN": 4.1, "change_of_the_vacuum_level_from_the_clean_face's_in_r²SCAN_eV": 0.03}, "lines": [{"line": "Sn 3d5/2", "atom": "Sn1", "which_is": "Sn in C6H18N3Sn, bonded to 3 N, and to N of the surface", "atoms_like_it_with_itself": 1, "bond_lengths_ang": {"N": [2.04, 2.04, 2.07], "surface N": [2.01]}, "height_over_the_clean_face's_outermost_heavy_atom_ang": 1.9, "binding_energy_eV": {"r²SCAN": 490.61, "HSE06": 490.72, "PBEsol": 490.43}, "shifts": [{"from": "free Sn(NMe2)4's Sn bonded to 4 N", "eV": {"r²SCAN": -0.86, "HSE06": -0.86, "PBEsol": -0.9}, "initial-state_part_in_r²SCAN_eV": -0.04, "final-state_part_in_r²SCAN_eV": -0.82}], "in_r²SCAN": {"bader_charge_without_and_with_the_hole_e": [2.1, 2.32], "species'_gain_of_bader_electrons_with_the_hole": 0.26, "correction_for_the_hole's_images_already_included_eV": 2.44}}, {"line": "N 1s", "atom": "N2", "which_is": "N in C6H18N3Sn, bonded to 2 C and Sn", "atoms_like_it_with_itself": 3, "bond_lengths_ang": {"C": [1.45, 1.45], "Sn": [2.04]}, "hydrogen_bonds": ["accepted from N, 2.39 Å from the H"], "height_over_the_clean_face's_outermost_heavy_atom_ang": 2.4, "binding_energy_eV": {"r²SCAN": 402.4, "HSE06": 402.47, "PBEsol": 402.54}, "shifts": [{"from": "the substrate's own line", "eV": {"r²SCAN": 1.98, "HSE06": 2.03, "PBEsol": 1.99}, "initial-state_part_in_r²SCAN_eV": 1.69, "final-state_part_in_r²SCAN_eV": 0.29}, {"from": "free Sn(NMe2)4's N bonded to 2 C and Sn", "eV": {"r²SCAN": -0.98, "HSE06": -0.97, "PBEsol": -1.0}, "initial-state_part_in_r²SCAN_eV": -0.15, "final-state_part_in_r²SCAN_eV": -0.83}], "in_r²SCAN": {"bader_charge_without_and_with_the_hole_e": [-1.29, -1.2], "species'_gain_of_bader_electrons_with_the_hole": 0.17, "range_of_the_like_atoms'_initial-state_shifts_from_this_one_eV": [-0.14, 0.18], "correction_for_the_hole's_images_already_included_eV": 2.47}}, {"line": "C 1s", "atom": "C3", "which_is": "C in C6H18N3Sn, bonded to 3 H and N", "atoms_like_it_with_itself": 6, "bond_lengths_ang": {"H": [1.09, 1.1, 1.1], "N": [1.45]}, "height_over_the_clean_face's_outermost_heavy_atom_ang": 3.2, "binding_energy_eV": {"r²SCAN": 290.01, "HSE06": 290.05, "PBEsol": 289.96}, "shifts": [{"from": "free Sn(NMe2)4's C bonded to 3 H and N", "eV": {"r²SCAN": -0.96, "HSE06": -0.94, "PBEsol": -0.98}, "initial-state_part_in_r²SCAN_eV": -0.14, "final-state_part_in_r²SCAN_eV": -0.82}], "in_r²SCAN": {"bader_charge_without_and_with_the_hole_e": [0.38, -0.76], "species'_gain_of_bader_electrons_with_the_hole": 0.12, "range_of_the_like_atoms'_initial-state_shifts_from_this_one_eV": [-0.15, 0.18], "correction_for_the_hole's_images_already_included_eV": 2.55}}, {"line": "N 1s", "atom": "N4", "which_is": "surface N bonded to H and Si, and to Sn of the species", "atoms_like_it_with_itself": 1, "bond_lengths_ang": {"H": [1.02], "Si": [1.73], "species Sn": [2.01]}, "hydrogen_bonds": ["accepted from N, 2.29 Å from the H", "donated to N, 2.01 Å from the H"], "height_over_the_clean_face's_outermost_heavy_atom_ang": 0.0, "binding_energy_eV": {"r²SCAN": 401.16, "HSE06": 401.22, "PBEsol": 401.27}, "shifts": [{"from": "the substrate's own line", "eV": {"r²SCAN": 0.74, "HSE06": 0.78, "PBEsol": 0.72}, "initial-state_part_in_r²SCAN_eV": 0.76, "final-state_part_in_r²SCAN_eV": -0.02}], "in_r²SCAN": {"bader_charge_without_and_with_the_hole_e": [-1.75, -1.46], "correction_for_the_hole's_images_already_included_eV": 2.26}}], "agreement_of_the_functionals": {"shifts_whose_sign_they_agree_on": 5, "shifts_whose_sign_they_disagree_on": 0, "their_mean_span": "0.05 eV, or 4% of the shifts' mean size"}, "clean_face's_top_atoms'_binding_energies_in_r²SCAN_eV": ["N bonded to 2 H and Si, 0.0 Å deep: 402.16", "N bonded to H and 2 Si, 1.5 Å deep: 400.95", "N bonded to 3 Si, 1.2 Å deep: 400.59", "N bonded to 3 Si, 2.9 Å deep: 400.64"], "structure": {"about": "In Å, with z along the outward normal. The atoms with lines are numbered, and the rest of the species and the slab's nearest atoms follow.", "cell_ang": [[13.158, 0.0, 0.0], [-6.579, 11.395, 0.0], [0.0, 0.0, 24.0]], "atoms": ["Sn1 0.00 0.00 0.00", "N2 -1.98 -0.06 0.49", "C3 -2.47 -1.19 1.24", "N4 0.40 -0.49 -1.91", "C 0.72 -1.52 2.49", "N 0.81 -1.55 1.04", "C 2.05 -2.16 0.59", "H -0.18 -1.01 2.81", "H 1.58 -1.02 2.96", "H 0.68 -2.54 2.89", "H 2.09 -3.21 0.90", "H 2.12 -2.13 -0.50", "H 2.94 -1.66 1.00", "C -2.81 1.12 0.63", "H -2.83 1.51 1.66", "H -2.49 1.91 -0.05", "H -3.85 0.87 0.36", "H -2.58 -0.97 2.32", "H -1.81 -2.05 1.14", "H -3.47 -1.48 0.88", "C 2.30 1.49 0.93", "N 0.93 1.78 0.52", "C 0.27 2.60 1.53", "H 2.81 0.89 0.17", "H 2.37 0.97 1.90", "H 2.86 2.43 1.03", "H -0.76 2.81 1.24", "H 0.79 3.55 1.63", "H 0.24 2.14 2.53", "H 0.21 -1.49 -2.04", "Si -0.13 0.37 -3.31", "H 2.05 2.83 -1.11", "H 2.49 -0.01 -2.71", "H -4.51 -0.99 -1.10", "H -0.85 3.21 -1.07", "H -3.00 -0.56 -1.61", "N -1.47 3.27 -1.87", "H 2.23 -4.82 -1.06", "H 1.32 -3.04 -2.76", "H 4.40 0.22 -1.78", "H -2.13 4.03 -1.75", "H -2.20 1.20 -2.68", "N 0.52 1.96 -3.18", "N -3.96 -0.72 -1.90", "N 2.67 -4.52 -1.92", "N 0.53 -2.93 -3.39", "N 0.28 -0.47 -4.77", "N -1.83 0.57 -3.39", "H 3.58 3.28 -1.68", "H 3.65 -4.31 -1.78", "N 2.61 3.10 -1.91", "N 2.90 0.62 -3.40", "H 4.42 -2.55 -2.72"]}, "run_times": ["the ground state of a slab in VASP, in PBEsol and then r²SCAN and then HSE06, with its answer to a field (186 atoms): 2,957 s on 16 vCPUs (Intel Xeon).", "a core hole of a slab in VASP, in PBEsol and then r²SCAN and then HSE06, 4 runs (186 atoms): 758 to 1,250 s each on 16 vCPUs (AMD EPYC, Intel Xeon)."]}